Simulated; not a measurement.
{"property": "energy of a planar fault", "host": "InAs", "host_structure": "zinc-blende", "fault": "coherent twin boundary on (1 1 1)", "series": ["The coherent twin boundary on (1 1 1) in zinc-blende crystals", "Planar faults in zinc-blende InAs"], "definition": "The energy is the excess over the perfect crystal, for each unit of the fault's area. The twin is a rotated one, which keeps the crystal's polarity.", "method": "r²SCAN, with plane waves and PAW, in a periodic cell of 40 atoms with no vacuum, and two boundaries in its 71 Å. The stacking defines the structure, so none was searched for. The atoms and the cell relaxed along the normal, keeping the threefold symmetry. The plane waves faded out smoothly about a cutoff of 390 eV, with Gaussian smearing of 0.01 eV, and energies are taken to zero width. It was relaxed on 6×6×1 k-points, and its energy is on 11×11×1. The DFT code's search for lower electronic states ran on each final structure, and included magnetic ones. HSE06, PBEsol and LDA repeated it as single points on r²SCAN's structures, at 300, 300 and 300 eV. The structures were scaled by 0.996 for PBEsol and 0.986 for LDA, which brings the pure host to that functional's own volume. HSE06 took the coarser mesh, and its energies add r²SCAN's change from that to the finer one. TASK gave band edges alone. There is no spin–orbit coupling, and no vibration or temperature. Neighbours are listed out to 3.23 Å, or to 1.22 times the nearest one's distance if that is more.", "known_errors": "Against measured intrinsic, I2 and single Shockley faults in 20 semiconductors, the median error was 10% (6 mJ/m²) in r²SCAN, 11% in HSE06, 18% in PBEsol and 29% in LDA. r²SCAN missed by a factor of 1.7 to 4.6 in ZnO, where it was low, and in GaN, InN, BeO, ZnS and ZnSe, where it was high. Other stackings' energies weren't checked. Cells half as long again moved 14 faults' energies by 1.2 mJ/m² (0.5%) on average, and at most by 9 (2.5%).", "fault_energy_mJ_per_m2": {"r2SCAN": 14.6, "HSE06": 13.0, "PBEsol": 15.6, "LDA": 17.1}, "agreement": "The methods agree on the sign. They span 4.1, or 27% of their mean size.", "band_edges": {"about": "These are one-electron levels of the repeated cell, with no exciton. Each shift is from the perfect crystal's edge, aligned by the atoms' potentials midway between faults, and a narrowing over the gap means that the bands overlap. r²SCAN looked for the edges at the crystal's valleys and along lines of the plane's zone, and the other functionals took its best k-points, which are in the cell's first two reciprocal vectors. A share is a level's within 4 Å of a fault's middle, where 20% of the atoms lie. A level that the fault binds weakly or repels depends on the faults' spacing, and on the field that their steps of potential leave between them. A shift away from the gap comes from the repetition, and a lone fault has none. Against 12 measured falls of an exciton's energy at stacking faults, HSE06's narrowing had a median error of 23% (0.03 eV). It was within 15% for six of seven faults in 4H-SiC and 78% too large for the (4,1) fault, and 31 to 52% too small in GaN, ZnO and GaAs. Other boundaries' levels weren't checked. Cells half as long again moved five narrowings by 0.02 eV (14%) on average, and more than doubled 3C-SiC's, which is polar.", "HSE06": {"perfect_gap_eV": 0.345, "narrowing_eV": -0.011, "last_filled_level": {"shift_eV": -0.002, "share_near_a_fault": 0.2, "k_in_the_plane": [0.0, 0.0]}, "first_empty_level": {"shift_eV": 0.009, "share_near_a_fault": 0.19, "k_in_the_plane": [0.0, 0.0]}}, "r2SCAN": {"perfect_gap_eV": 0.087, "narrowing_eV": -0.004, "last_filled_level": {"shift_eV": 0.005, "share_near_a_fault": 0.25, "k_in_the_plane": [0.0, 0.0]}, "first_empty_level": {"shift_eV": 0.009, "share_near_a_fault": 0.19, "k_in_the_plane": [0.0, 0.0]}}, "TASK": {"perfect_gap_eV": 0.678, "narrowing_eV": -0.006, "last_filled_level": {"shift_eV": 0.004, "share_near_a_fault": 0.24, "k_in_the_plane": [0.0, 0.0]}, "first_empty_level": {"shift_eV": 0.01, "share_near_a_fault": 0.18, "k_in_the_plane": [0.0, 0.0]}}, "agreement_on_the_narrowing": "A method is within 0.01 of zero, so the sign is unsure. They span 0.007, or 100% of their mean size."}, "rise_in_an_electron's_potential_energy_across_the_fault_towards_the_cation_face_eV": {"r2SCAN": 0.012, "HSE06": 0.014, "PBEsol": 0.01, "LDA": 0.008}, "at_the_fault_r2SCAN": {"energy_for_each_cell_of_the_plane_meV": 14.7, "area_of_that_cell_ang2": 16.16, "on_the_coarser_mesh_mJ_per_m2": 14.1, "expansion_along_the_normal_ang": 0.005, "before_relaxing_mJ_per_m2": 14.9, "layers_by_cubic_or_hexagonal_stacking": "ccccchccccccccchcccc", "nearest_inequivalent_atoms": [{"element": "In", "height_ang": -4.86, "stacking": "cubic", "neighbours_ang": "4 As at 2.645", "bader_charge_e": 0.85}, {"element": "As", "height_ang": -2.21, "stacking": "cubic", "neighbours_ang": "4 In at 2.647", "bader_charge_e": -0.85}, {"element": "In", "height_ang": -1.33, "stacking": "hexagonal", "neighbours_ang": "3 As at 2.647, 1 As at 2.654", "bader_charge_e": 0.85}, {"element": "As", "height_ang": 1.33, "stacking": "hexagonal", "neighbours_ang": "3 In at 2.645, 1 In at 2.654", "bader_charge_e": -0.85}, {"element": "In", "height_ang": 2.21, "stacking": "cubic", "neighbours_ang": "4 As at 2.645", "bader_charge_e": 0.85}, {"element": "As", "height_ang": 4.85, "stacking": "cubic", "neighbours_ang": "4 In at 2.645", "bader_charge_e": -0.84}]}, "perfect_crystal_r2SCAN": {"space_group": "F-43m (216)", "unstrained_cell_to_which_the_indices_refer": {"a_ang": 6.109, "b_ang": 6.109, "c_ang": 6.109, "alpha": 90.0, "beta": 90.0, "gamma": 90.0}, "bulk_modulus_at_fixed_shape_and_sites_GPa": 57, "unstrained_gap_eV": 0.09, "atoms": [{"element": "As", "neighbours_ang": "4 In at 2.645", "bader_charge_e": -0.84}, {"element": "In", "neighbours_ang": "4 As at 2.645", "bader_charge_e": 0.84}]}, "structure_r2SCAN": {"space_group": "P6_3mc (186)", "cell_ang": [[4.32, 0.0, 0.0], [2.16, 3.741, 0.0], [0.0, 0.0, 70.552]], "atoms_ang": ["In 0.000 0.000 -0.005", "As 0.000 0.000 2.641", "In 4.320 2.494 3.521", "As 4.320 2.494 6.167", "In 2.160 1.247 7.048", "As 2.160 1.247 9.694", "In 0.000 0.000 10.574", "As 0.000 0.000 13.220", "In 4.320 2.494 14.100", "As 4.320 2.494 16.745", "In 2.160 1.247 17.631", "As 2.160 1.247 20.286", "In 4.320 2.494 21.166", "As 4.320 2.494 23.811", "In 0.000 0.000 24.691", "As 0.000 0.000 27.337", "In 2.160 1.247 28.218", "As 2.160 1.247 30.864", "In 4.320 2.494 31.744", "As 4.320 2.494 34.390", "In 0.000 0.000 35.271", "As 0.000 0.000 37.917", "In 2.160 1.247 38.797", "As 2.160 1.247 41.443", "In 4.320 2.494 42.324", "As 4.320 2.494 44.970", "In 0.000 0.000 45.850", "As 0.000 0.000 48.496", "In 2.160 1.247 49.377", "As 2.160 1.247 52.022", "In 4.320 2.494 52.908", "As 4.320 2.494 55.562", "In 2.160 1.247 56.442", "As 2.160 1.247 59.087", "In 0.000 0.000 59.967", "As 0.000 0.000 62.613", "In 4.320 2.494 63.494", "As 4.320 2.494 66.140", "In 2.160 1.247 67.020", "As 2.160 1.247 69.666"]}, "run_times": ["r²SCAN relaxation of the perfect crystal, in the DFT code (2 atoms): 10 s on 8 vCPUs (AMD EPYC).", "r²SCAN relaxation of a fault, with single points of it and of the perfect crystal, in the DFT code (40 atoms): 866 s on 16 vCPUs (Intel Xeon).", "HSE06 single points on r²SCAN's structures, in the DFT code (40 atoms): 1,470 s on 16 vCPUs (Intel Xeon).", "PBEsol search for the perfect crystal's volume, in the DFT code (2 atoms): 4 s on 8 vCPUs (AMD EPYC).", "PBEsol single points on r²SCAN's structures, in the DFT code (40 atoms): 330 s on 16 vCPUs (Intel Xeon 6975P-C).", "LDA search for the perfect crystal's volume, in the DFT code (2 atoms): 4 s on 8 vCPUs (AMD EPYC).", "LDA single points on r²SCAN's structures, in the DFT code (40 atoms): 210 s on 16 vCPUs (AMD EPYC).", "TASK single points on r²SCAN's structures, in the DFT code (40 atoms): 908 s on 16 vCPUs (Intel Xeon 6975P-C)."]}